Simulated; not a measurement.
{"formula": "BAsO4", "space_group": "I-4", "property": "Seebeck coefficient against doping and temperature", "of": {"carriers": "electrons"}, "method": {"name": "Boltzmann equation at a constant relaxation time, on r²SCAN's bands with spin–orbit coupling", "program": "The DFT code and BoltzTraP2 26.3.1"}, "notes": ["BoltzTraP2 interpolated the bands from 174 k-points that symmetry leaves distinct, and misses further points near the edges by about 1 meV.", "Each mass is that of one parabolic band with as many electrons and the same conductivity or Seebeck coefficient.", "The values without an axis are for grains of all orientations side by side.", "While one sign of carrier conducts, the coefficient depends on how the relaxation time changes with energy, and not on its length. The second set of values has scattering in proportion to the density of states, which in doped crystals missed measurements by more, nearly always falling short, and sometimes had the wrong sign.", "The highest power factor is sought among the dopings of 10¹⁷ to 10²¹ per cm³ that give the coefficient the carriers' own sign, and leave the Fermi level within 0.5 eV of the gap.", "Doping only moves the Fermi level in the static crystal's bands, which is crude at 10²¹ per cm³. Phonon drag and polarons are left out, and whether the crystal can be so doped or so heated isn't calculated.", "The remaining notes are on the crystal's structure and ground state.", "The gap in r²SCAN is typically 20 to 30% too narrow, by our tests."], "caution": "Some of these results are doubtful; see the notes after them.", "structure": {"cell": {"a": 4.486, "c": 6.813}, "sites": [["B", "2a", 0, 0, 0], ["As", "2c", 0, 0.5, 0.25], ["O", "8g", 0.1579, 0.2246, 0.1175]], "relaxed_in": "r²SCAN", "starting_structure": "a measured one from the Crystallography Open Database"}, "values": {"net_doping_per_cm3": [1e+18, 1e+19, 1e+20, 1e+21], "seebeck_coefficient_microvolt_per_K": {"300 K": [-438, -245, -88, -22], "600 K": [-530, -333, -152, -43], "900 K": [-584, -387, -199, -64]}, "seebeck_coefficient_with_scattering_by_density_of_states_microvolt_per_K": {"300 K": [-386, -198, -56, -3], "600 K": [-476, -281, -107, -8], "900 K": [-528, -331, -146, -16]}, "seebeck_coefficient_by_axis_microvolt_per_K": {"a": {"300 K": [-438, -245, -87, -21], "600 K": [-529, -333, -152, -42], "900 K": [-584, -386, -198, -62]}, "c": {"300 K": [-438, -245, -88, -22], "600 K": [-530, -334, -153, -45], "900 K": [-586, -388, -200, -67]}}, "conductivity_over_relaxation_time_1e18_per_ohm_m_s": {"300 K": [0.042, 0.42, 3.9, 29], "600 K": [0.04, 0.39, 3.8, 28], "900 K": [0.037, 0.37, 3.6, 27]}, "conductivity_over_relaxation_time_by_axis_1e18_per_ohm_m_s": {"a": {"300 K": [0.04, 0.4, 3.7, 27], "600 K": [0.038, 0.37, 3.6, 26], "900 K": [0.035, 0.35, 3.4, 25]}, "c": {"300 K": [0.046, 0.46, 4.3, 32], "600 K": [0.043, 0.43, 4.2, 32], "900 K": [0.041, 0.41, 3.9, 31]}}, "fermi_level_above_the_conduction_band_bottom_eV": {"300 K": [-0.07, 0.0, 0.11, 0.46], "600 K": [-0.19, -0.07, 0.09, 0.45], "900 K": [-0.33, -0.15, 0.05, 0.44]}, "conductivity_mass_in_electron_masses": {"300 K": [0.67, 0.68, 0.72, 0.99], "600 K": [0.71, 0.72, 0.75, 1.0], "900 K": [0.76, 0.76, 0.79, 1.0]}, "seebeck_mass_in_electron_masses": {"300 K": [0.65, 0.65, 0.66, 0.72], "600 K": [0.66, 0.66, 0.67, 0.72], "900 K": [0.67, 0.68, 0.68, 0.72]}, "highest_power_factor_over_relaxation_time_1e10_W_per_m_K2_s": {"300 K": 3.3, "600 K": 8.8, "900 K": 15}, "doping_at_that_power_factor_per_cm3": {"300 K": 4e+19, "600 K": 1e+20, "900 K": 2e+20}, "seebeck_coefficient_at_that_power_factor_microvolt_per_K": {"300 K": -137, "600 K": -137, "900 K": -142}, "gap_of_these_bands_eV": 5.52}, "ground_state": {"method": "r²SCAN", "program": "dft", "energy_above_hull_meV_per_atom": 0, "magnetic_order": "none"}, "notes_on_the_results": {"notes": ["The bands have a gap of 5.52 eV, against a gap of 5.52 eV without spin–orbit coupling.", "Within 0.3 eV of their bottom, the conduction bands have minima at Γ (one valley).", "The remaining notes are on the crystal's structure and ground state.", "An estimate puts this formula's other structure higher. It rests on a stored DFT result in the DFT code's r²SCAN+rVV10, shifted by a fit to the scale of the DFT code's r²SCAN. Only the shift depends on a structure that a learned potential relaxed."], "on_the_method": {"known_error": "In our only tests with gaps over 1 eV in r²SCAN, on three oxides and TiCoSb, whose gaps reach 2.2 eV, it fell short of all 14 measured coefficients, typically by a third."}}, "run_times": {"this_property": ["r²SCAN+SOC single point with band energies, 2 runs (6 atoms, 5×5×5 k-mesh): 8 s (bands at 112 k-points) and 9 s (bands at 87 k-points) on 16 vCPUs (AMD EPYC).", "r²SCAN+SOC single point with band energies (6 atoms, 5×5×5 k-mesh, bands at 15 k-points): 10 s on 4 vCPUs (AMD EPYC).", "BoltzTraP2, band interpolation and Boltzmann transport (6 atoms, 12 bands, 174 irreducible k-points): 16 s on 4 vCPUs (AMD EPYC).", "BoltzTraP2, band interpolation and search for valleys (6 atoms, 12 bands, 174 irreducible k-points): 5 s on 4 vCPUs (AMD EPYC).", "Together these used 6.6 vCPU-minutes."]}}